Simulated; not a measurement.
{"formula": "Sc6Pt2S", "space_group": "P2_1/c", "property": "magnetic ground state among collinear orders", "method": {"name": "r²SCAN", "program": "dft", "known_error": "On metals with no moment on V to Ni or in an f shell in our tests, it told rightly whether a magnet has a net moment or is an antiferromagnet in 4 of 7, gave moments to 7 of 18 that have no magnetic order, and made weak magnets' moments several times too large. Its competing phases and elements may have used any of our builds. Put on one zero, their energies agreed within 0.13 meV per atom in nine of ten, but about one magnetic run in fifty ended in another state."}, "notes": ["The moments are spins alone, and a site's is that within a sphere whose radius is about 0.4 of its atom's shortest bond.", "A label such as Sc1 counts that element's sites, in the structure's order.", "The values with spin–orbit coupling rest on a further run, with no atom moved and the spins started along c. All the others leave it out."], "values": {"magnetic_order": "ferromagnetic", "kind_of_order_is_decided_in_this_method": false, "net_moment_μB_per_formula_unit": 0.52, "magnetisation_T": 0.032, "site_moments_μB": {"Sc1": 0.03, "Sc2": 0.04, "Sc3": 0.03}, "spin_polarisation_at_fermi_level_percent": -3, "with_spin_orbit": {"net_spin_moment_μB_per_formula_unit": 0.63}, "without_it_on_the_same_k_points": {"net_spin_moment_μB_per_formula_unit": 0.66}}, "structure": {"cell": {"a": 6.114, "b": 6.681, "c": 10.97, "beta": 121.8}, "sites": [["Sc", "4e", 0.1194, 0.0372, 0.2563], ["Sc", "4e", 0.2539, 0.6717, 0.0661], ["Sc", "4e", 0.3991, 0.1891, 0.0651], ["Pt", "4e", 0.3077, 0.1041, 0.7606], ["S", "2a", 0, 0, 0]], "relaxed_in": "r²SCAN", "starting_structure": "a calculated one from the Alexandria database"}, "ground_state": {"method": "r²SCAN", "program": "dft", "energy_above_hull_meV_per_atom": 82}, "notes_on_the_results": {"notes": ["The polarisation is averaged over about 0.1 eV, and is negative since it favours the minority spin.", "The magnetic order is undecided, since a rougher run with opposed spins, which are slight within the atomic spheres, ended near or below parallel spins and wasn't followed up. The values are for the lowest of the other states. The pairs that S bridges at over 140° are Sc–S–Sc at 4.99 to 5.12 Å (180°). DFT often gives a metal weak moments that the real one lacks, so this one's may not be real.", "No state is clearly lower than this one, of those found from 11 collinear starts. One rougher run, whose opposed spins are slight within the atomic spheres, ended 0.2 meV per Sc below parallel spins, and isn't counted among the other states."]}}